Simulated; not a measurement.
{"formula": "Rb2HoYO4", "space_group": "P-3m1", "property": "effective masses", "method": {"name": "r²SCAN without spin–orbit coupling or phonons, as the bare bands' conductivity masses, averaged over each edge's carriers at 300 K", "program": "Our DFT code and BoltzTraP2 26.3.1"}, "notes": ["A carrier's mass is the harmonic mean over directions.", "The distance to the next band is the least at one k-point, among the states within 0.1 eV of the edge.", "Real 4f levels, which are left out, can lie within the gap, and then take the place of a band edge.", "The remaining notes are on the crystal's structure and ground state.", "Ho is calculated as trivalent, with its 4f electrons held in the core, so their moment and levels are left out. Its PAW file is pslibrary's, regenerated with an added f projector that was set by agreement with VASP.", "The gap in r²SCAN is usually too narrow, but the 4f levels that are left out, above all Pr's and Tb's, can really lie inside a wide gap, and make the real one narrower still."], "caution": "Some of these results are doubtful; see the notes after them.", "values": {"electron_mass_mₑ": 0.63, "electron_masses_by_direction_mₑ": {"in the ab plane": 0.61, "along c": 0.68}, "electron_density_of_states_mass_mₑ": 1.4, "effective_density_of_conduction_states_at_300_K_per_cm3": 4.2e+19, "conduction_bottom_at": "M", "distance_to_the_next_conduction_band_eV": 0.53, "hole_mass_mₑ": 3.6, "hole_masses_by_direction_mₑ": {"in the ab plane": 2.5, "along c": 40}, "hole_density_of_states_mass_mₑ": 6.9, "effective_density_of_valence_states_at_300_K_per_cm3": 4.6e+20, "valence_top_at": "Γ", "distance_to_the_next_valence_band_eV": 0.0}, "structure": {"cell": {"a": 3.466, "c": 12.998}, "sites": [["Rb", "2d", "1/3", "2/3", 0.2494], ["Ho", "1a", 0, 0, 0], ["Y", "1b", 0, 0, 0.5], ["O", "2d", "1/3", "2/3", 0.5884], ["O", "2d", "1/3", "2/3", 0.9128]], "relaxed_in": "r²SCAN", "starting_structure": "a calculated one from the Open Quantum Materials Database"}, "ground_state": {"method": "r²SCAN", "program": "our DFT code", "energy_above_hull_meV_per_atom": 1, "magnetic_order_without_4f_moments": "none"}, "notes_on_the_results": {"notes": ["Two bands meet at the valence top, to within 5 meV."], "on_the_method": {"known_error": "We have no test on bands as narrow as its holes', whose masses depend strongly on the functional, and whose real carriers often hop as small polarons."}}, "run_times": {"this_property": ["Our DFT code, r²SCAN single point with band energies, 3 runs (8 atoms, 98 k-points): from 6 s (bands at 1 k-point) to 19 s (bands at 197 k-points) on 4 vCPUs (Intel Xeon), summing to 36 s.", "Our DFT code, r²SCAN single point with band energies, 3 runs (8 atoms, 98 k-points): from 7 s to 12 s (both of those: bands at 320 k-points) on 16 vCPUs (Intel Xeon), summing to 27 s.", "BoltzTraP2, band interpolation and Boltzmann transport (8 atoms, 8 bands, 449 irreducible k-points): 13 s on 4 vCPUs (AMD EPYC).", "Together these used 10 vCPU-minutes."]}}